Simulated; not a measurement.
{"formula": "Ca2GaSn2", "space_group": "C2/m", "property": "orbital make-up of the electronic states", "method": {"name": "r²SCAN, with Löwdin's projections of the states", "program": "our DFT code", "known_error": "In our tests on 61 crystals, our DFT code and VASP agreed within 0.05 eV on a centre and 1 point on a share nine times in ten, but another choice of orbitals often changes a share by 10 to 60% of itself, and typically moves a centre by 0.1 eV, or by 0.3 for an early metal's d and 0.7 for a metal's p."}, "notes": ["Our DFT code projects the states on free atoms' orbitals, made orthogonal by Löwdin's method, and our own script averages over energy, so counts and shares are approximate.", "A shell's centre is the mean energy of the middle 80% of its filled states, over all its element's atoms, and its marks are the means around their 10% and 90% points. Its count includes its share of the bonds, so a formally empty shell has one too.", "Energies are from the Fermi level, and states are counted down to −17 eV. A shell may have gaps between its marks, so its centre is a mean and needn't be a level. Weight in a distant band can pull a mark far out, and the centre too.", "Densities of states are of both spins, and are converged to about 5%, except beside narrow peaks and in dips. Those at the Fermi level are averaged over about 0.1 eV, so beside a steep edge they take in its tail.", "The rest of the states lies in shells that aren't named, such as most elements' outer s, or in no orbital, as between the atoms. Most metals' empty p shells aren't projected on, so their neighbours' counts and shares take in part of that weight.", "The empty d shell of Ca is projected on for the shares, and not for the counts.", "The d shell of Ca is wide enough to take in part of the neighbours' states, so its weight at the Fermi level can be too high.", "These states are calculated without spin–orbit coupling, which would split Sn 5p."], "values": {"filled_shells": {"Ga 4s": {"electrons_per_atom": 1.3, "centre_eV": -6.71, "lower_mark_eV": -9.8, "upper_mark_eV": -2.5}, "Ga 4p": {"electrons_per_atom": 2.4, "centre_eV": -3.46, "lower_mark_eV": -8.2, "upper_mark_eV": -1.0}, "Sn 5s": {"electrons_per_atom": 1.5, "centre_eV": -7.43, "lower_mark_eV": -9.5, "upper_mark_eV": -3.2}, "Sn 5p": {"electrons_per_atom": 3.3, "centre_eV": -2.5, "lower_mark_eV": -5.9, "upper_mark_eV": -0.7}}, "states_at_the_fermi_level_per_eV_per_atom": 0.36, "mean_states_per_eV_per_atom_in_ranges_from_the_fermi_level": {"−1.5 to 0 eV": 0.38, "−0.3 to 0 eV": 0.29, "0 to 0.3 eV": 0.49, "0 to 1.5 eV": 0.52}, "shares_at_the_fermi_level_percent": {"Sn 5p": 36, "Ca 3d": 34, "Ga 4p": 12, "Ga 4s": 5, "Sn 5s": 5, "the rest": 9}, "states_at_the_fermi_level_per_eV_per_atom_of_its_element": {"Ca 3d": 0.3, "Ga 4s": 0.095, "Ga 4p": 0.21, "Sn 5s": 0.041, "Sn 5p": 0.32}}, "structure": {"cell": {"a": 11.647, "b": 4.662, "c": 11.015, "beta": 115.47}, "sites": [["Ca", "4i", 0.005, 0, 0.1727], ["Ca", "4i", 0.1768, 0, 0.6083], ["Ga", "4i", 0.3097, 0, 0.161], ["Sn", "4i", 0.3429, 0, 0.9248], ["Sn", "4i", 0.459, 0, 0.61]], "relaxed_in": "r²SCAN", "starting_structure": "a calculated one from the Alexandria database"}, "ground_state": {"method": "r²SCAN", "program": "our DFT code", "energy_above_hull_meV_per_atom": 65, "magnetic_order": "none"}, "notes_on_the_results": {"notes": ["Within 1.5 eV of the Fermi level the density of states, per eV and atom and averaged over about 0.1 eV, is highest (0.62) at +0.65 eV. Within 1.5 eV of the Fermi level it is lowest (0.28) at −0.20 eV."]}, "run_times": {"this_property": ["Our DFT code, r²SCAN single point with density of states, 2 runs (10 atoms, 9×9×9 k-mesh, 16×16×16 k-mesh for the density of states): 2.0 to 2.2 min each on 16 vCPUs (AMD EPYC).", "Of these, the runs added for the analysis of the shells (methods run: r²SCAN) used 33 vCPU-minutes.", "Of these, the runs added for the analysis of the Fermi level (methods run: r²SCAN) used 35 vCPU-minutes.", "A calculation may also rest on runs that weren't added for it."]}}